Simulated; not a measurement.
{"formula": "MnSnF4", "space_group": "I4_1md", "property": "refractive index and optical absorption", "method": {"name": "r²SCAN+U by independent particles, moved to HSE06's gap, without excitons, local fields, phonons or spin–orbit coupling", "program": "dft", "known_error": "We have no test on magnets, and in our tests on 54 other crystals with direct gaps over 1.2 eV, it missed the refractive index measured below the gap by 3% on average."}, "notes": ["In a magnet one shift for all transitions is crude, and those within an ion's own shell, which colour many such crystals, are missing.", "Spin–orbit coupling, which is left out, narrows the band gap by an estimated 0.07 eV, and may move the onsets by as much.", "The onsets share the error of HSE06's gap. We have no test on such salts of divalent manganese, and in our tests on ten ionic halides without moments, to which it gave 4 to 6 eV, HSE06 was 1.1 to 2.6 eV narrower than the measured band gap.", "Coordinates of k are in the reciprocal axes of the conventional cell.", "The remaining notes are on the crystal's structure and ground state.", "In our tests on five chlorides and bromides, the gap in r²SCAN with a U was up to 1.5 eV too narrow. We have tested no fluoride, whose gap may be several eV too narrow.", "r²SCAN+U can choose the wrong magnetic order, or give one to a crystal that really has none."], "caution": "The crystal's structure or ground state is in some doubt; see the notes after the results.", "values": {"refractive_index_at_long_wavelengths": 1.72, "electronic_permittivity": 2.97, "refractive_index_at_589_nm": 1.77, "refractive_index_at_589_nm_by_polarisation": {"across c": 1.76, "along c": 1.77}, "birefringence_at_long_wavelengths": 0.019, "birefringence_at_589_nm": 0.011, "abbe_number": 22, "onset_of_direct_absorption_at_1_per_μm_eV": 4.72, "onset_above_band_gap_eV": 0.1, "onset_of_direct_absorption_at_10_per_μm_eV": 4.76, "direct_absorption_at_589_nm_per_μm": 0, "efficiency_of_an_ideal_solar_cell_0.5_μm_thick_by_direct_absorption_percent": 0.0}, "structure": {"cell": {"a": 7.276, "c": 7.194}, "sites": [["Mn", "4a", 0, 0, 0], ["Sn", "4a", 0, 0, 0.5025], ["F", "8b", 0, 0.1801, 0.7596], ["F", "8b", 0, 0.2061, 0.2064]], "relaxed_in": "r²SCAN+U (U = 1.7 eV on Mn)", "starting_structure": "a calculated one from the Alexandria database"}, "ground_state": {"method": "r²SCAN+U", "program": "dft", "energy_above_hull_meV_per_atom": 104, "magnetic_order": "antiferromagnetic"}, "notes_on_the_results": {"notes": ["Every transition is moved up by 0.89 eV, which makes the least direct gap 4.72 eV, as in HSE06. The band gap in HSE06 is 4.61 eV, and without phonons nothing is absorbed between the two.", "The transition across r²SCAN+U's least direct gap, at a point near k = (0.5, 0.24, 0.5), is weak: its Kane energy 2|p|²/m is 0.32 eV, as a mean over polarisations (0.45 across c and 0.08 along c). No transition at that point up to 3.0 eV higher has a mean Kane energy of 1 eV. But absorption is strong just above that gap, so the transition across the least direct gap doesn't describe the edge.", "Up to 12 eV, the mean ε₂, smoothed by 0.1 eV, has 5 peaks, of which the lowest in energy and the most prominent are 3.7 at 5.0 eV, 2.8 at 6.7 eV, 2.7 at 8.2 eV and 2.1 at 9.8 eV.", "The remaining notes are on the crystal's structure and ground state.", "Another structure of this formula, one from Alexandria in space group P-1, lies 86 meV per atom below the crystal."]}, "run_times": {"this_property": ["HSE06 single point with band energies (12 atoms, 3×3×3 k-mesh, bands at 8 k-points, spin-polarised): 74 s on 16 vCPUs (Intel Xeon).", "r²SCAN+U single point with independent-particle optics (12 atoms, 192 k-points, 107 bands, k·p interpolation between the k-points, spin-polarised): 1.7 min on 4 vCPUs (Intel Xeon).", "r²SCAN+U single point with independent-particle optics (12 atoms, 192 k-points, 1 k-point for the optics, 33 empty bands, spin-polarised): 76 s on 4 vCPUs (Intel Xeon).", "Together these used 32 vCPU-minutes."]}}